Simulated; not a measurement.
{"series": "the step the O vacancy + H₂ → 2 H on its cations, at the O vacancy of amorphous InGaZnO₄ in a stack of amorphous HfO₂ on amorphous InGaZnO₄, by its depth at interface 1, amorphous InGaZnO₄ under amorphous HfO₂", "what_changes": "its depth, and with it the local bonds and strain, which differ from site to site", "about": "These values are gathered from the members' own records, and the series may have further members that aren't given here. A pair of members is compared in the methods that have both. The methods disagree on it if two put it in opposite orders, each by more than any stated margin, and it's otherwise too close to tell if one is within that margin. Signs are counted likewise. A percentage is null where the mean size is within the margin. Agreement between methods doesn't show that they're right.", "quantities": [{"quantity": "the barrier from the start, in eV", "methods_and_checks": ["Plane-wave PAW DFT, with waves that fade out about a cutoff of 510 eV and end at 561, the one k-point (¼, ¼, ¼) and 0.01 eV of Gaussian smearing. A learned potential proposed each route, and r²SCAN and HSE06 each relaxed its ends and its elastic band, unless a member's note says otherwise. The other hybrids are single points on HSE06's path, and the other functionals on r²SCAN's. Each member has its own lowest route, so the partner atoms can differ, as well as what the series changes. A route has a start and an end. Each is this route's own local minimum, with the reactants or the products side by side, and their lowest form can lie well under it. A site alone was relaxed once from the clean stack's structure, with no search for lower forms. Against 10 measured activation energies of H₂'s reaction with dangling bonds and of the H's loss, with zero-point terms, HSE06 was 0.35 eV off on average (16% of their size). That missed our marks, but beat predicting no change between like cases. The others' mean misses were: HISS 0.36 eV (17%), r²SCAN 0.39 eV (18%). At the Si and Ge of a channel, its barriers counted from H₂ in the gas were on average 0.33 eV too low (21%), and its energies to free an H atom 0.48 eV too high (18%). Some of the measured barriers count from H₂ dissolved in the oxide, which could move that first error by 0.1 eV (6%) either way. Those are all in Si, SiGe, SiC or SiO₂, and no other material's, passivant's or step's energy was checked."], "members": [{"member": "at a depth of 0.8 Å (O257, which was bonded to two Zn, one Ga and one Hf)", "note": "In HSE06 and r²SCAN the program warned that an end may lie above its minimum, which would make the barrier from it too low. In HSE06 and r²SCAN an atom over 5 Å away moves by over 0.4 Å between the ends, so the energies may include a change in the stack itself. In HSE06 and r²SCAN the top is that of the reactants' approach, and H261–H262 breaks between later images, so no rates are given. In HSE06 the path passes a well of at least 0.63 eV, so it is more than one step, and only one of its tops was climbed. In r²SCAN the path passes a well of at least 0.43 eV, so it is more than one step, and only one of its tops was climbed. The two paths differ in whether O64–Hf180, O89–Hf173 and O128–Hf172 change, so some of the functionals' spread may come from that.", "HSE06": 0.63, "HISS": 0.54, "r²SCAN": 0.82, "r²SCAN+rVV10": 0.8, "RPBE": 0.82}, {"member": "at a depth of 1.0 Å (O213, which was bonded to two In and one Hf)", "note": "In HSE06 and r²SCAN the program warned that an end may lie above its minimum, which would make the barrier from it too low.", "HSE06": 0.96, "HISS": 0.94, "r²SCAN": 0.95, "r²SCAN+rVV10": 0.95, "RPBE": 1.06}, {"member": "at a depth of 6.3 Å (O65, which was bonded to two Ga and one In)", "note": "In HSE06 and r²SCAN the program warned that an end may lie above its minimum, which would make the barrier from it too low. In HSE06 the path passes a well of at least 0.40 eV, so it is more than one step, and only one of its tops was climbed. In HSE06 the path dips at least 0.12 eV under its end on that side of the top, so the barrier from that dip is higher. In r²SCAN the path passes a well of at least 0.62 eV, so it is more than one step, and only one of its tops was climbed. In r²SCAN the path dips at least 0.59 eV under its start on that side of the top, so the barrier from that dip is higher. In r²SCAN the path dips at least 0.06 eV under its end on that side of the top, so the barrier from that dip is higher. In r²SCAN another route's start, with the reactants placed otherwise, lies 0.41 eV under this one's, so the barrier from there is that much higher. In r²SCAN another route's end, with the products placed otherwise, lies 0.14 eV under this one's, so the barrier from there is that much higher. An H lies between its bonds at only one of HSE06's and r²SCAN's tops. So r²SCAN's zero-point terms may not suit the hybrids' barriers, and neither the hybrids' rates nor an isotope ratio is given.", "HSE06": 0.23, "HISS": 0.25, "r²SCAN": 0.2, "r²SCAN+rVV10": 0.23, "RPBE": 0.49}], "agreement": {"margin": 0.05, "all methods": {"on_each_member's_sign": {"agree": 3, "disagree": 0}, "on_each_pair's_order": {"agree": 3, "disagree": 0}}, "HISS against HSE06": {"on_each_member's_sign": {"agree": 3, "disagree": 0}, "on_each_pair's_order": {"agree": 3, "disagree": 0}, "mean_difference": -0.03, "mean_absolute_difference_as_percent_of_the_mean_size": 7.1, "mean_absolute_difference_in_changes_between_members_as_percent_of_their_mean_size": 15.1}, "r²SCAN against HSE06": {"on_each_member's_sign": {"agree": 3, "disagree": 0}, "on_each_pair's_order": {"agree": 3, "disagree": 0}, "mean_difference": 0.05, "mean_absolute_difference_as_percent_of_the_mean_size": 12.6, "mean_absolute_difference_in_changes_between_members_as_percent_of_their_mean_size": 30.1}, "r²SCAN+rVV10 against HSE06": {"on_each_member's_sign": {"agree": 3, "disagree": 0}, "on_each_pair's_order": {"agree": 3, "disagree": 0}, "mean_difference": 0.0533, "mean_absolute_difference_as_percent_of_the_mean_size": 9.9, "mean_absolute_difference_in_changes_between_members_as_percent_of_their_mean_size": 24.7}, "RPBE against HSE06": {"on_each_member's_sign": {"agree": 3, "disagree": 0}, "on_each_pair's_order": {"agree": 3, "disagree": 0}, "mean_difference": 0.183, "mean_absolute_difference_as_percent_of_the_mean_size": 30.2, "mean_absolute_difference_in_changes_between_members_as_percent_of_their_mean_size": 21.9}}}, {"quantity": "the reverse barrier, in eV", "methods_and_checks": ["Plane-wave PAW DFT, with waves that fade out about a cutoff of 510 eV and end at 561, the one k-point (¼, ¼, ¼) and 0.01 eV of Gaussian smearing. A learned potential proposed each route, and r²SCAN and HSE06 each relaxed its ends and its elastic band, unless a member's note says otherwise. The other hybrids are single points on HSE06's path, and the other functionals on r²SCAN's. Each member has its own lowest route, so the partner atoms can differ, as well as what the series changes. A route has a start and an end. Each is this route's own local minimum, with the reactants or the products side by side, and their lowest form can lie well under it. A site alone was relaxed once from the clean stack's structure, with no search for lower forms. Against 10 measured activation energies of H₂'s reaction with dangling bonds and of the H's loss, with zero-point terms, HSE06 was 0.35 eV off on average (16% of their size). That missed our marks, but beat predicting no change between like cases. The others' mean misses were: HISS 0.36 eV (17%), r²SCAN 0.39 eV (18%). At the Si and Ge of a channel, its barriers counted from H₂ in the gas were on average 0.33 eV too low (21%), and its energies to free an H atom 0.48 eV too high (18%). Some of the measured barriers count from H₂ dissolved in the oxide, which could move that first error by 0.1 eV (6%) either way. Those are all in Si, SiGe, SiC or SiO₂, and no other material's, passivant's or step's energy was checked."], "members": [{"member": "at a depth of 0.8 Å (O257, which was bonded to two Zn, one Ga and one Hf)", "note": "In HSE06 and r²SCAN the program warned that an end may lie above its minimum, which would make the barrier from it too low. In HSE06 and r²SCAN an atom over 5 Å away moves by over 0.4 Å between the ends, so the energies may include a change in the stack itself. In HSE06 and r²SCAN the top is that of the reactants' approach, and H261–H262 breaks between later images, so no rates are given. In HSE06 the path passes a well of at least 0.63 eV, so it is more than one step, and only one of its tops was climbed. In r²SCAN the path passes a well of at least 0.43 eV, so it is more than one step, and only one of its tops was climbed. The two paths differ in whether O64–Hf180, O89–Hf173 and O128–Hf172 change, so some of the functionals' spread may come from that.", "HSE06": 1.51, "HISS": 1.79, "r²SCAN": 1.5, "r²SCAN+rVV10": 1.43, "RPBE": 0.75}, {"member": "at a depth of 1.0 Å (O213, which was bonded to two In and one Hf)", "note": "In HSE06 and r²SCAN the program warned that an end may lie above its minimum, which would make the barrier from it too low.", "HSE06": 0.55, "HISS": 0.69, "r²SCAN": 0.52, "r²SCAN+rVV10": 0.51, "RPBE": 0.37}, {"member": "at a depth of 2.4 Å (O227, which was bonded to two In, one Ga and one Zn)", "note": "In HSE06 and r²SCAN the program warned that an end may lie above its minimum, which would make the barrier from it too low. In HSE06 the path passes a well of at least 0.21 eV, so it is more than one step, and only one of its tops was climbed. In HSE06 the path dips at least 0.21 eV under its start on that side of the top, so the barrier from that dip is higher. In HSE06 the path dips at least 0.08 eV under its end on that side of the top, so the barrier from that dip is higher. In r²SCAN the path passes a well of at least 0.97 eV, so it is more than one step, and only one of its tops was climbed. In r²SCAN the path dips at least 0.47 eV under its start on that side of the top, so the barrier from that dip is higher. In r²SCAN another route's end, with the products placed otherwise, lies 0.10 eV under this one's, so the barrier from there is that much higher. An H lies between its bonds at only one of HSE06's and r²SCAN's tops. So r²SCAN's zero-point terms may not suit the hybrids' barriers, and neither the hybrids' rates nor an isotope ratio is given.", "r²SCAN": 0.99, "r²SCAN+rVV10": 0.98, "RPBE": 0.75}, {"member": "at a depth of 6.3 Å (O65, which was bonded to two Ga and one In)", "note": "In HSE06 and r²SCAN the program warned that an end may lie above its minimum, which would make the barrier from it too low. In HSE06 the path passes a well of at least 0.40 eV, so it is more than one step, and only one of its tops was climbed. In HSE06 the path dips at least 0.12 eV under its end on that side of the top, so the barrier from that dip is higher. In r²SCAN the path passes a well of at least 0.62 eV, so it is more than one step, and only one of its tops was climbed. In r²SCAN the path dips at least 0.59 eV under its start on that side of the top, so the barrier from that dip is higher. In r²SCAN the path dips at least 0.06 eV under its end on that side of the top, so the barrier from that dip is higher. In r²SCAN another route's start, with the reactants placed otherwise, lies 0.41 eV under this one's, so the barrier from there is that much higher. In r²SCAN another route's end, with the products placed otherwise, lies 0.14 eV under this one's, so the barrier from there is that much higher. An H lies between its bonds at only one of HSE06's and r²SCAN's tops. So r²SCAN's zero-point terms may not suit the hybrids' barriers, and neither the hybrids' rates nor an isotope ratio is given.", "HSE06": 0.78, "HISS": 1.04, "r²SCAN": 0.69, "r²SCAN+rVV10": 0.69, "RPBE": 0.62}], "agreement": {"margin": 0.05, "all methods": {"on_each_member's_sign": {"agree": 4, "disagree": 0}, "on_each_pair's_order": {"agree": 5, "disagree": 0, "too_close_to_tell": 1}}, "r²SCAN+rVV10 against r²SCAN": {"on_each_member's_sign": {"agree": 4, "disagree": 0}, "on_each_pair's_order": {"agree": 6, "disagree": 0}, "mean_difference": -0.0225, "mean_absolute_difference_as_percent_of_the_mean_size": 2.4, "mean_absolute_difference_in_changes_between_members_as_percent_of_their_mean_size": 6.5}, "RPBE against r²SCAN": {"on_each_member's_sign": {"agree": 4, "disagree": 0}, "on_each_pair's_order": {"agree": 5, "disagree": 0, "too_close_to_tell": 1}, "mean_difference": -0.302, "mean_absolute_difference_as_percent_of_the_mean_size": 32.7, "mean_absolute_difference_in_changes_between_members_as_percent_of_their_mean_size": 65.7}, "HSE06 against r²SCAN": {"on_each_member's_sign": {"agree": 3, "disagree": 0}, "on_each_pair's_order": {"agree": 3, "disagree": 0}, "mean_difference": 0.0433, "mean_absolute_difference_as_percent_of_the_mean_size": 4.8, "mean_absolute_difference_in_changes_between_members_as_percent_of_their_mean_size": 8.2}, "HISS against r²SCAN": {"on_each_member's_sign": {"agree": 3, "disagree": 0}, "on_each_pair's_order": {"agree": 3, "disagree": 0}, "mean_difference": 0.27, "mean_absolute_difference_as_percent_of_the_mean_size": 29.9, "mean_absolute_difference_in_changes_between_members_as_percent_of_their_mean_size": 18.4}}}, {"quantity": "the reaction energy, in eV", "methods_and_checks": ["Plane-wave PAW DFT, with waves that fade out about a cutoff of 510 eV and end at 561, the one k-point (¼, ¼, ¼) and 0.01 eV of Gaussian smearing. A learned potential proposed each route, and r²SCAN and HSE06 each relaxed its ends and its elastic band, unless a member's note says otherwise. The other hybrids are single points on HSE06's path, and the other functionals on r²SCAN's. Each member has its own lowest route, so the partner atoms can differ, as well as what the series changes. A route has a start and an end. Each is this route's own local minimum, with the reactants or the products side by side, and their lowest form can lie well under it. A site alone was relaxed once from the clean stack's structure, with no search for lower forms. Against 10 measured activation energies of H₂'s reaction with dangling bonds and of the H's loss, with zero-point terms, HSE06 was 0.35 eV off on average (16% of their size). That missed our marks, but beat predicting no change between like cases. The others' mean misses were: HISS 0.36 eV (17%), r²SCAN 0.39 eV (18%). At the Si and Ge of a channel, its barriers counted from H₂ in the gas were on average 0.33 eV too low (21%), and its energies to free an H atom 0.48 eV too high (18%). Some of the measured barriers count from H₂ dissolved in the oxide, which could move that first error by 0.1 eV (6%) either way. Those are all in Si, SiGe, SiC or SiO₂, and no other material's, passivant's or step's energy was checked."], "members": [{"member": "at a depth of 0.8 Å (O257, which was bonded to two Zn, one Ga and one Hf)", "note": "In HSE06 and r²SCAN the program warned that an end may lie above its minimum, which would make the barrier from it too low. In HSE06 and r²SCAN an atom over 5 Å away moves by over 0.4 Å between the ends, so the energies may include a change in the stack itself. In HSE06 and r²SCAN the top is that of the reactants' approach, and H261–H262 breaks between later images, so no rates are given. In HSE06 the path passes a well of at least 0.63 eV, so it is more than one step, and only one of its tops was climbed. In r²SCAN the path passes a well of at least 0.43 eV, so it is more than one step, and only one of its tops was climbed. The two paths differ in whether O64–Hf180, O89–Hf173 and O128–Hf172 change, so some of the functionals' spread may come from that.", "HSE06": -0.88, "HISS": -1.25, "r²SCAN": -0.69, "r²SCAN+rVV10": -0.63, "RPBE": 0.07}, {"member": "at a depth of 1.0 Å (O213, which was bonded to two In and one Hf)", "note": "In HSE06 and r²SCAN the program warned that an end may lie above its minimum, which would make the barrier from it too low.", "HSE06": 0.42, "HISS": 0.25, "r²SCAN": 0.43, "r²SCAN+rVV10": 0.43, "RPBE": 0.69}, {"member": "at a depth of 6.3 Å (O65, which was bonded to two Ga and one In)", "note": "In HSE06 and r²SCAN the program warned that an end may lie above its minimum, which would make the barrier from it too low. In HSE06 the path passes a well of at least 0.40 eV, so it is more than one step, and only one of its tops was climbed. In HSE06 the path dips at least 0.12 eV under its end on that side of the top, so the barrier from that dip is higher. In r²SCAN the path passes a well of at least 0.62 eV, so it is more than one step, and only one of its tops was climbed. In r²SCAN the path dips at least 0.59 eV under its start on that side of the top, so the barrier from that dip is higher. In r²SCAN the path dips at least 0.06 eV under its end on that side of the top, so the barrier from that dip is higher. In r²SCAN another route's start, with the reactants placed otherwise, lies 0.41 eV under this one's, so the barrier from there is that much higher. In r²SCAN another route's end, with the products placed otherwise, lies 0.14 eV under this one's, so the barrier from there is that much higher. An H lies between its bonds at only one of HSE06's and r²SCAN's tops. So r²SCAN's zero-point terms may not suit the hybrids' barriers, and neither the hybrids' rates nor an isotope ratio is given.", "HSE06": -0.55, "HISS": -0.8, "r²SCAN": -0.49, "r²SCAN+rVV10": -0.46, "RPBE": -0.12}], "agreement": {"margin": 0.05, "all methods": {"on_each_member's_sign": {"agree": 2, "disagree": 1}, "on_each_pair's_order": {"agree": 2, "disagree": 1}}, "HISS against HSE06": {"on_each_member's_sign": {"agree": 3, "disagree": 0}, "on_each_pair's_order": {"agree": 3, "disagree": 0}, "mean_difference": -0.263, "mean_absolute_difference_as_percent_of_the_mean_size": 42.7, "mean_absolute_difference_in_changes_between_members_as_percent_of_their_mean_size": 15.4}, "r²SCAN against HSE06": {"on_each_member's_sign": {"agree": 3, "disagree": 0}, "on_each_pair's_order": {"agree": 3, "disagree": 0}, "mean_difference": 0.0867, "mean_absolute_difference_as_percent_of_the_mean_size": 14.1, "mean_absolute_difference_in_changes_between_members_as_percent_of_their_mean_size": 13.8}, "r²SCAN+rVV10 against HSE06": {"on_each_member's_sign": {"agree": 3, "disagree": 0}, "on_each_pair's_order": {"agree": 3, "disagree": 0}, "mean_difference": 0.117, "mean_absolute_difference_as_percent_of_the_mean_size": 18.9, "mean_absolute_difference_in_changes_between_members_as_percent_of_their_mean_size": 18.5}, "RPBE against HSE06": {"on_each_member's_sign": {"agree": 2, "disagree": 1}, "on_each_pair's_order": {"agree": 2, "disagree": 1}, "mean_difference": 0.55, "mean_absolute_difference_as_percent_of_the_mean_size": 89.2, "mean_absolute_difference_in_changes_between_members_as_percent_of_their_mean_size": 52.3}}}]}